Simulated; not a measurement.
{"material": "amorphous Si₅₉N₄₁ at 2.619 g/cm³", "family": "covalent amorphous films", "design": {"base": "Si", "second": "N", "second_percent": 41, "third": null, "third_percent": 0, "fourth": null, "fourth_percent": 0, "packing": 95}, "nominal_atomic_percent": {"N": 41.0, "Si": 59.0}, "method": "One cell of this glass, which learned potentials quenched from the melt and DFT then relaxed. One cell's values scatter about the glass's. Springs hindered gas molecules from forming while it was hot, and where there is Si they also hinder any O from bonding to C or H. The density is an input. So fast a quench leaves far more dangling bonds than a real film has, and the composition may really crystallise or unmix. VASP then calculated the cells in r²SCAN+rVV10 at one k-point, without spin. A cell counts as relaxed if no force is over 0.15 eV/Å. A learned potential proposes how the ions follow a strain or a field, and directions in which it slides are pinned. That can leave one cell's modulus a fifth too high. The moduli are Voigt's averages, an upper bound. Neighbours are counted within 0.4 Å of the sum of their covalent radii but not across four-membered rings, and their means are over the atoms other than hydrogen. The mean bond length averages each kind of bond's median, and leaves out bonds to hydrogen. The formation energy is from the elements' crystals and molecules, whose runs had their own cutoff and k-meshes, with no correction. The electrons' responses are plain r²SCAN's. The spectrum is of independent electrons on a finer mesh, with the empty bands raised by HSE06's shift. The index is at 633 nm, from ε∞ in a finite field, with that spectrum's dispersion. A defect's absorption can pull a cell's index below √ε∞.", "check_against_measurements": {"summary": "Against measurements on deposited films, at their measured densities, this method's mean error, and its root-mean-square error in a change, were: Young's modulus 15% high and 31% (9 cases, and 4 with no value); index 31% high and 76% (10 cases, and 7 with no value); dielectric constant κ 4% low and 23% (13 cases, and 1 with no value). Over amorphous materials of all sorts, they were 1% high and 2% for 50 bond lengths, and 1% high and 13% for 53 coordination numbers. The index did no better than predicting no change. No formation energy or thermal conductivity was compared.", "properties": {"Young's modulus": {"bar": "missed, with an error in a change of 31%, against a bar of 22% and 143% for predicting no change", "least_change_taken_as_resolved": "37%"}, "dielectric constant κ": {"bar": "missed, with an error in a change of 23%, against a bar of 15% and 40% for predicting no change", "least_change_taken_as_resolved": "27%"}, "mean bond length": {"bar": "missed, with an error in a change of 2.7% among films, against a bar of 2% and 22% for predicting no change", "least_change_taken_as_resolved": "4%"}, "mean coordination number": {"bar": "missed, with an error in a change of 13% (15% among films), against a bar of 10% and 69% for predicting no change", "least_change_taken_as_resolved": "17%"}}, "failed": {"refractive index": "an error in a change of 76%, against a bar of 3.5% and 18% for predicting no change"}}, "atoms_in_the_cell": {"N": 42, "Si": 60}, "density_g_per_cm3": 2.619, "youngs_modulus_gpa": 188.762, "mean_coordination": 3.549, "mean_bond_length_angstrom": 1.946, "formation_energy_ev_per_atom": -0.689, "pressure_gpa": -3.739, "bulk_modulus_gpa": 112.675, "shear_modulus_gpa": 77.311, "failures": [], "structure_from_the_learned_potential": {"cubic_cell_side_angstrom": 11.296, "positions_angstrom": {"N": [[1.825, 1.929, 0.807], [10.235, 0.471, 8.176], [8.751, 4.495, 2.446], [9.0, 3.669, 10.968], [7.282, 5.8, 7.504], [2.33, 4.65, 8.486], [5.066, 1.553, 10.733], [7.229, 5.802, 0.504], [11.2, 4.926, 9.832], [0.911, 2.438, 7.442], [8.557, 9.633, 9.062], [4.592, 4.363, 10.109], [4.238, 6.711, 8.701], [1.309, 11.105, 7.01], [0.025, 2.283, 10.117], [0.132, 7.104, 5.164], [6.827, 3.305, 8.923], [9.524, 3.178, 8.348], [4.875, 3.977, 4.506], [4.651, 6.791, 0.18], [4.791, 2.073, 2.394], [10.73, 9.077, 7.147], [2.31, 4.185, 5.685], [4.715, 4.831, 1.703], [4.772, 4.341, 7.263], [11.277, 3.927, 1.277], [10.735, 6.595, 2.28], [11.228, 4.544, 4.063], [5.824, 8.976, 9.757], [6.613, 3.17, 0.477], [3.068, 8.582, 10.179], [11.181, 4.965, 6.955], [2.627, 1.23, 9.254], [1.649, 9.233, 5.153], [4.428, 9.061, 7.3], [1.911, 7.703, 7.573], [2.467, 3.786, 2.854], [8.958, 5.801, 5.145], [3.963, 6.574, 5.826], [2.278, 4.803, 0.134], [8.25, 1.064, 10.02], [6.966, 0.543, 1.44]], "Si": [[4.585, 7.763, 10.067], [7.465, 9.199, 10.391], [10.688, 5.567, 5.391], [9.965, 0.27, 4.831], [6.509, 4.202, 7.384], [10.102, 7.6, 0.948], [7.909, 4.251, 0.868], [6.417, 7.064, 3.399], [9.68, 8.471, 8.412], [7.068, 11.11, 6.968], [7.946, 6.777, 6.227], [5.783, 6.218, 1.373], [5.82, 1.757, 1.026], [10.704, 3.686, 10.951], [1.116, 0.772, 1.985], [7.307, 9.066, 5.764], [10.9, 10.809, 6.913], [8.129, 0.04, 0.214], [4.309, 7.642, 4.446], [7.585, 1.116, 4.951], [8.535, 6.364, 8.669], [1.434, 3.621, 4.262], [6.704, 11.179, 3.074], [4.937, 9.555, 5.698], [10.201, 4.827, 8.392], [10.344, 11.001, 1.284], [2.861, 9.994, 11.2], [5.719, 3.116, 10.255], [2.162, 1.187, 7.584], [1.942, 10.929, 5.388], [7.69, 9.087, 3.463], [4.468, 0.574, 3.316], [3.637, 7.522, 7.282], [8.223, 7.0, 11.018], [7.892, 5.099, 3.897], [0.56, 10.448, 10.891], [4.246, 3.669, 2.894], [9.97, 9.657, 3.178], [10.487, 4.863, 2.499], [0.7, 1.335, 4.209], [6.604, 3.468, 5.047], [5.243, 10.11, 8.46], [8.349, 2.782, 9.594], [0.093, 7.718, 3.484], [10.834, 2.066, 8.453], [1.8, 7.641, 9.372], [1.697, 3.612, 1.282], [0.792, 8.236, 6.336], [2.264, 8.575, 3.588], [1.396, 4.083, 7.156], [8.635, 0.029, 8.665], [1.557, 5.371, 9.89], [4.05, 0.527, 5.659], [11.135, 8.364, 10.256], [4.031, 0.38, 9.936], [3.952, 5.174, 0.202], [1.369, 1.317, 10.522], [4.01, 4.99, 8.637], [2.846, 10.43, 2.237], [3.975, 4.784, 5.762]]}}, "structure_relaxed_by_dft": {"cubic_cell_side_angstrom": 11.296, "positions_angstrom": {"N": [[1.836, 1.917, 0.81], [10.233, 0.475, 8.175], [8.74, 4.521, 2.446], [8.995, 3.674, 10.964], [7.268, 5.807, 7.508], [2.327, 4.655, 8.487], [5.069, 1.55, 10.721], [7.221, 5.811, 0.48], [11.196, 4.929, 9.837], [0.918, 2.44, 7.462], [8.551, 9.649, 9.066], [4.589, 4.363, 10.096], [4.25, 6.707, 8.691], [1.32, 11.103, 7.027], [0.021, 2.279, 10.116], [0.136, 7.1, 5.184], [6.827, 3.309, 8.9], [9.526, 3.187, 8.354], [4.883, 3.985, 4.499], [4.65, 6.774, 0.158], [4.793, 2.076, 2.381], [10.743, 9.091, 7.164], [2.314, 4.175, 5.689], [4.721, 4.829, 1.699], [4.767, 4.341, 7.252], [11.275, 3.9, 1.28], [10.76, 6.548, 2.321], [11.224, 4.514, 4.082], [5.827, 8.977, 9.765], [6.608, 3.185, 0.459], [3.061, 8.584, 10.159], [11.187, 4.956, 6.958], [2.627, 1.227, 9.274], [1.64, 9.238, 5.167], [4.437, 9.06, 7.301], [1.906, 7.711, 7.596], [2.466, 3.77, 2.861], [8.962, 5.818, 5.154], [3.955, 6.573, 5.824], [2.273, 4.797, 0.132], [8.24, 1.064, 10.011], [6.982, 0.568, 1.427]], "Si": [[4.582, 7.756, 10.057], [7.469, 9.208, 10.407], [10.698, 5.56, 5.396], [9.969, 0.213, 4.785], [6.507, 4.212, 7.371], [10.049, 7.649, 1.097], [7.912, 4.264, 0.86], [6.386, 7.108, 3.363], [9.712, 8.5, 8.449], [7.078, 11.102, 6.958], [8.009, 6.81, 6.282], [5.777, 6.223, 1.355], [5.824, 1.772, 1.009], [10.702, 3.679, 10.949], [1.095, 0.796, 2.014], [7.371, 9.092, 5.747], [10.9, 10.826, 6.899], [8.151, 0.059, 0.211], [4.295, 7.643, 4.441], [7.611, 1.121, 4.953], [8.538, 6.372, 8.664], [1.43, 3.589, 4.276], [6.724, 11.203, 3.061], [4.986, 9.537, 5.71], [10.199, 4.831, 8.389], [10.366, 11.099, 1.251], [2.817, 9.978, 11.198], [5.716, 3.119, 10.236], [2.147, 1.188, 7.617], [1.949, 10.924, 5.409], [7.694, 9.104, 3.444], [4.471, 0.56, 3.275], [3.632, 7.524, 7.286], [8.258, 7.017, 11.056], [7.887, 5.128, 3.906], [0.519, 10.418, 10.872], [4.245, 3.668, 2.889], [9.957, 9.558, 2.969], [10.497, 4.84, 2.512], [0.698, 1.325, 4.237], [6.596, 3.474, 5.036], [5.233, 10.108, 8.481], [8.343, 2.785, 9.59], [0.106, 7.693, 3.496], [10.827, 2.068, 8.452], [1.782, 7.633, 9.389], [1.699, 3.603, 1.285], [0.792, 8.238, 6.351], [2.256, 8.583, 3.601], [1.4, 4.082, 7.162], [8.624, 0.043, 8.643], [1.553, 5.369, 9.894], [4.059, 0.485, 5.604], [11.105, 8.285, 10.324], [4.023, 0.37, 9.953], [3.947, 5.161, 0.196], [1.352, 1.302, 10.535], [4.007, 4.993, 8.626], [2.812, 10.435, 2.221], [3.969, 4.785, 5.758]]}}, "run_times": ["melt and quenches on learned NEPs in LAMMPS, and an anneal on PET-MAD-S 1.6, 6 runs (98 to 102 atoms): 3,146 to 6,261 s each on 4 vCPUs (AMD EPYC).", "r²SCAN+rVV10 relaxation in VASP, 6 runs (98 to 102 atoms): 332 to 848 s each on 16 vCPUs (AMD EPYC, Intel Xeon).", "r²SCAN response to a field in VASP, 4 runs (98 to 102 atoms): 630 to 1,485 s each on 16 vCPUs (AMD EPYC, Intel Xeon).", "r²SCAN response to a field in VASP (again, by damped steps, as the Born charges had missed their sum rule), 2 runs (98 to 102 atoms): 2,860 to 3,734 s each on 16 vCPUs (Intel Xeon).", "r²SCAN+rVV10 force constants in VASP, 4 runs (98 to 102 atoms): 380 to 558 s each on 16 vCPUs (AMD EPYC).", "r²SCAN+rVV10 elastic constants in VASP, 6 runs (98 to 102 atoms): 565 to 769 s each on 16 vCPUs (AMD EPYC, Intel Xeon).", "HSE06 levels in VASP, 4 runs (98 to 102 atoms): 102 to 154 s each on 16 vCPUs (Intel Xeon).", "r²SCAN optical spectrum in VASP, 4 runs (98 to 102 atoms): 327 to 394 s each on 16 vCPUs (AMD EPYC, Intel Xeon)."]}